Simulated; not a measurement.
{"formula": "Ce6PuMg2", "space_group": "C2/m", "property": "magnetic ground state among collinear orders", "method": {"name": "r²SCAN", "program": "dft", "known_error": "On compounds of Ce, Yb and the actinides in our tests, it told rightly whether a magnet has a net moment or is an antiferromagnet in 29 of 41, and gave moments to 30 of 43 that have no magnetic order."}, "notes": ["The moments are spins alone, and a site's is that within a sphere whose radius is about 0.4 of its atom's shortest bond.", "A label such as Ce1 counts that element's sites, in the structure's order.", "The values with spin–orbit coupling rest on a further run, with no atom moved and the spins started along c. All the others leave it out.", "The polarisation is averaged over about 0.1 eV.", "r²SCAN leaves the 4f electron of trivalent Ce at the Fermi level, which can make an insulator a metal. A partly filled 4f shell has several states in r²SCAN, and a calculation can end in one that is up to 0.1 eV per atom above the lowest.", "DFT can miss strong correlation in the 5f bands of plutonium, so the real states at the Fermi level may be quite different.", "The moment on Ce is the spin alone, without the orbital moment, which opposes the spin and is usually larger."], "caution": "Some of these results are doubtful; see the notes after them.", "structure": {"cell": {"a": 12.385, "b": 7.093, "c": 6.159, "beta": 111.75}, "sites": [["Ce", "4i", 0.1224, 0, 0.7649], ["Ce", "8j", 0.1261, 0.2462, 0.245], ["Pu", "2a", 0, 0, 0], ["Mg", "4i", 0.382, 0, 0.2701]], "relaxed_in": "r²SCAN", "starting_structure": "a calculated one from the Alexandria database"}, "values": {"magnetic_order": "ferromagnetic", "kind_of_order_is_decided_in_this_method": false, "net_moment_μB_per_formula_unit": 3.79, "magnetisation_T": 0.18, "site_moments_μB": {"Ce1": 0.33, "Ce2": 0.4, "Pu": -0.13, "Mg": 0.04}, "spin_polarisation_at_fermi_level_percent": 33, "with_spin_orbit": {"sizes_of_spin_moments_μB": {"Ce": 0.36}, "net_spin_moment_μB_per_formula_unit": 3.71}, "without_it_on_the_same_k_points": {"sizes_of_spin_moments_μB": {"Ce": 0.39}, "net_spin_moment_μB_per_formula_unit": 3.89}, "list_of_orders": [{"order": "parallel spins", "energy_meV_per_magnetic_atom": 0}, {"order": "spins opposed in all of the Ce1–Ce2 pairs at 3.42 Å, all of the Ce2–Ce2 pairs at 3.45 Å and none at 3.49 Å", "energy_meV_per_magnetic_atom": 3.8}, {"order": "spins opposed in all of the Ce1–Ce2 pairs at 3.42 Å, none of the Ce2–Ce2 pairs at 3.45 Å and none at 3.49 Å", "energy_meV_per_magnetic_atom": 5.5}]}, "ground_state": {"method": "r²SCAN", "program": "dft", "energy_above_hull_meV_per_atom": 0}, "notes_on_the_results": {"notes": ["By their coarse meshes of k-points, the list's energies can be several meV off.", "The magnetic order is undecided, since the lowest states are too close to rank with confidence. One of them has opposed spins and no net moment, and the values are for another. DFT often gives a metal weak moments that the real one lacks, so this one's may not be real.", "This is the lowest state found from 18 collinear starts. The list's distances and energies, per Ce, are from rougher runs with fewer k-points, on the structure relaxed from parallel spins. With the two compared states relaxed and with the full k-points, the best other state lies 2.5 meV per Ce higher. The list leaves out further states, from +5.6 up."]}}